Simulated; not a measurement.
{"formula": "Y2Pd3Si5", "space_group": "Ibam", "property": "Bader charges", "method": {"name": "r²SCAN, with Bader's analysis of the density", "program": "our DFT code", "known_error": "In our tests on over 100 crystals, our DFT code's and VASP's mean charges of an element differed by 0.01 e in the median, and by about 0.3 e at most, in perchlorates, where our DFT code's match a calculation with all the electrons."}, "notes": ["Sites are numbered by element in the order of the structure's list, and are given only where an element's atoms differ by 0.05 e or more.", "A Bader charge is not an oxidation state: in a salt it's usually smaller, and in an alloy it also counts how the atoms share the space.", "Our own script averages the atoms' charges, and gives any maximum of the density on a bond between two like atoms of a non-metal or metalloid to those atoms.", "Electrons between the atoms, as in an electride, count as an atom's unless the density has a maximum there."], "values": {"mean_charges_e": {"Y": 1.73, "Pd": -1.19, "Si": 0.02}, "charges_of_unlike_sites_e": {"Pd1": -0.83, "Pd2": -1.37, "Si1": 0.19, "Si2": 0.09, "Si3": -0.14}, "mean_basin_volumes_Å3": {"Y": 15.2, "Pd": 20.0, "Si": 15.7}}, "structure": {"cell": {"a": 9.933, "b": 11.53, "c": 5.897}, "sites": [["Y", "8j", 0.233, 0.3722, 0], ["Pd", "4a", 0, 0, 0.25], ["Pd", "8j", 0.1116, 0.6381, 0], ["Si", "4b", 0.5, 0, 0.25], ["Si", "8g", 0, 0.2256, 0.25], ["Si", "8j", 0.1514, 0.1146, 0]], "relaxed_in": "r²SCAN", "starting_structure": "a calculated one from the Alexandria database"}, "ground_state": {"method": "r²SCAN", "program": "our DFT code", "energy_above_hull_meV_per_atom": 19, "magnetic_order": "none"}, "run_times": {"this_property": ["Our DFT code, r²SCAN single point with Bader charges (20 atoms, 288 k-points): 21 s on 16 vCPUs (AMD EPYC)."]}}